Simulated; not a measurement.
{"formula": "BaSr2", "space_group": "Cmcm", "property": "Bader charges", "method": {"name": "r²SCAN, with Bader's analysis of the density", "program": "our DFT code", "known_error": "In our tests on over 100 crystals, our DFT code's and VASP's mean charges of an element differed by 0.01 e in the median, and by about 0.3 e at most, in perchlorates, where our DFT code's match a calculation with all the electrons."}, "notes": ["A Bader charge is not an oxidation state: in a salt it's usually smaller, and in an alloy it also counts how the atoms share the space.", "Our own script averages the atoms' charges, and gives any maximum of the density on a bond between two like atoms of a non-metal or metalloid to those atoms.", "Electrons between the atoms, as in an electride, count as an atom's unless the density has a maximum there."], "caution": "Some of these results are doubtful; see the notes after them.", "structure": {"cell": {"a": 4.402, "b": 22.85, "c": 7.121}, "sites": [["Ba", "4c", 0, 0.1103, 0.25], ["Sr", "4c", 0, 0.4441, 0.25], ["Sr", "4c", 0, 0.7787, 0.25]], "relaxed_in": "r²SCAN", "starting_structure": "a calculated one from the Alexandria database"}, "values": {"mean_charges_e": {"Ba": 0.32, "Sr": null}, "mean_basin_volumes_Å3": {"Ba": 55.3, "Sr": 57.6}, "electrons_outside_the_atoms_per_formula_unit": null}, "ground_state": {"method": "r²SCAN", "program": "our DFT code", "energy_above_hull_meV_per_atom": 0, "magnetic_order": "ferromagnetic"}, "notes_on_the_results": {"notes": ["The density has maxima away from the nuclei, whose 0.37 electrons per formula unit belong to no atom.", "Some are so faint that a small change of the density could remove them. Sr has +0.03 e with them and about −0.14 without, so its charge is not settled.", "The basins leave out 5% of the cell, where the density is under 0.001 electrons per bohr³ or belongs to no atom.", "The remaining notes are on the crystal's structure and ground state.", "The crystal's relaxation moved far from the starting structure.", "DFT often gives a metal weak moments that the real one lacks, so this one's may not be real."]}, "run_times": {"this_property": ["Our DFT code, r²SCAN single point with Bader charges, 2 runs (6 atoms, 288 k-points, spin-polarised): 2.5 to 3.7 min each on 16 vCPUs (AMD EPYC)."]}}